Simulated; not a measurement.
{"formula": "LiNpF6", "space_group": "C2/m", "property": "relaxed structure and formation energy", "method": {"name": "r²SCAN+U (U = 1 eV on Np)", "program": "dft", "known_error": "On 18 oxides and halides of Np and Pu in our tests, each left out of the fit of its elements' energies, it missed measured formation enthalpies by 0.04 eV per atom on average, but, partly against estimated enthalpies, it put some halides 0.05 to 0.27 too low."}, "notes": ["A learned potential took the relaxation's first steps, and DFT finished it. No distortion of lower symmetry was looked for, except any that an order of spins or orbitals brings, so the crystal may be unstable against one.", "The values with spin–orbit coupling rest on a further run, with no atom moved and the spins started along c. All the others leave it out.", "The hull is built from a list of measured and predicted phases of these elements, in the same method. Most of those were relaxed by a learned potential and then loosely by DFT, which in a few left the potential's cell as it was.", "The energies of the metals with a U, and of O₂, F₂ and Cl₂, each have a shift that is fitted to measured formation enthalpies.", "In our tests on halides, partly against estimated enthalpies, the method favoured trivalent Np too much, by up to 0.25 eV per atom, which bears on the energy above the hull.", "A label such as F1 counts that element's sites, in the structure's order.", "The formation energy is relative to bcc Li, Np's fitted energy and F₂'s fitted energy.", "The moments on neptunium are the spins alone, without the orbital moment, which opposes the spin and is usually as large or larger. The real moments on neptunium, and their order, may be quite different, or they may vanish.", "Neptunium has no stable isotope, so this crystal is radioactive.", "The formation energy isn't corrected for spin–orbit coupling.", "In our tests on NpO₂ and PuO₂, the gap in r²SCAN+U was 0.9 to 1.4 eV too narrow (against the measured gaps in McCleskey et al., J. Appl. Phys. 113, 013515, 2013).", "With spin–orbit coupling a gap in r²SCAN+U is usually too narrow, so it needn't be nearer the real one than the gap without.", "r²SCAN+U can choose the wrong magnetic order, or give one to a crystal that really has none."], "caution": "Some of these results are doubtful; see the notes after them.", "structure": {"cell": {"a": 9.469, "b": 5.722, "c": 5.513, "beta": 124.17}, "sites": [["Li", "2a", 0, 0, 0], ["Np", "2d", 0, 0.5, 0.5], ["F", "4i", 0.2448, 0, 0.354], ["F", "8j", 0.0571, 0.2479, 0.8115]], "relaxed_in": "r²SCAN+U (U = 1 eV on Np)", "before_relaxation": {"source": "a calculated one, made by putting other elements into a structure from the Materials Project or the Crystallography Open Database and relaxing it with the learned potential PET-OMat", "space_group": "Fm-3m", "cell": {"a": 8.262}, "sites": [["Li", "4a", 0, 0, 0], ["Np", "4b", 0.5, 0.5, 0.5], ["F", "24e", 0.2486, 0, 0]]}}, "values": {"formation_energy_eV_per_atom": -3.446, "energy_above_hull_meV_per_atom": 0, "band_gap_eV": 1.99, "gap_is_direct": false, "least_direct_gap_eV": 2.01, "density_g_per_cm3": 4.81, "volume_Å3_per_atom": 15.45, "magnetic_order": "ferromagnetic", "kind_of_order_is_decided_in_this_method": false, "net_moment_μB_per_formula_unit": 2.0, "band_gap_with_spin_orbit_eV": 1.77, "dimensions_of_bonding": 3, "is_polar": false, "nearest_neighbours_Å": {"Li–F": 2.0, "Np–F": 2.07}, "neighbours": {"Li": "6 F (4 at 2.00 and 2 at 2.03 Å) [LiF₆ octahedron]", "Np": "6 F at 2.07 Å [NpF₆ octahedron]", "F1": "1 Li at 2.03 Å and 1 Np at 2.07 Å", "F2": "1 Li at 2.00 Å and 1 Np at 2.07 Å"}, "shortest_distances_of_other_pairs_Å": {"Li–Np": 3.92}, "lowest_mixture_of_other_formulas": [{"formula": "NpF6", "space_group": "Pnma", "share_of_atoms": 0.438, "formation_energy_eV_per_atom": -3.188, "structure_is_from": "the Materials Project"}, {"formula": "LiNpF5", "space_group": "I4_1/a", "share_of_atoms": 0.438, "formation_energy_eV_per_atom": -3.762, "structure_is_from": "OQMD"}, {"formula": "LiF", "space_group": "Fm-3m", "share_of_atoms": 0.125, "formation_energy_eV_per_atom": -3.182, "structure_is_from": "the Materials Project"}], "energy_above_that_mixture_meV_per_atom": -7}, "notes_on_the_results": {"notes": ["The lowest orders that were compared lie within 1 meV per magnetic atom of each other, so in this method the crystal would order only below about 10 K, if at all, unless other pairs of spins couple more strongly.", "The crystal's relaxation moved far from the starting structure.", "The crystal's relaxation began in space group Fm-3m with 8 atoms in the primitive cell, and didn't keep that symmetry.", "Through its 6 F, Li shares corners with 6 Np. Through its 6 F, Np shares corners with 6 Li.", "Another structure of this formula, one from OQMD in space group Fm-3m, lies 6 meV per atom above the crystal.", "The magnetic order is undecided, since the lowest states are too close to rank with confidence.", "The gap depends on the order: in r²SCAN+U and on the same k-points, another state, with opposed spins and no net moment, has a gap that is 0.06 eV wider.", "Occupations of the f shells' natural orbitals, out of 1 for each spin, with U = 1 eV on Np: Np, majority 0.99 × 2, 0.24 × 2, 0.16, 0.09 × 2 and minority 0.16 × 3, 0.08 × 2, 0.05, 0.00. These 5f orbitals are found without spin–orbit coupling, which would mix them, so the real states are combinations of them.", "The electrons with a U may settle in several states, and this is the lowest that a search found in this cell. The orbitals with a U have less symmetry than the starting structure, and the atoms were free to follow. An order of f orbitals can distort a crystal far more here than it really does.", "The band gap is indirect, from the zone-boundary point k = (0, 0, 0.5) to the zone-boundary point k = (1, 0, −0.5). Both edges of the gap belong to the majority spin. The least direct gap within one spin lies at a point near k = (0.62, 0, −0.43). Here k is in the reciprocal axes of the conventional cell."]}, "run_times": {"relaxation_and_ground_state": ["r²SCAN+U single point, 22 runs: from 5 s (8 atoms, 48 k-points, light settings) to 52 s (16 atoms, 160 k-points, spin-polarised) on 4 vCPUs, summing to 6.6 min.", "r²SCAN+U search for the lowest filling of the orbitals, 3 runs (8 atoms, spin-polarised, light settings): from 5 s to 62 s (both of those: 3×3×3 k-mesh) on 4 vCPUs, summing to 97 s.", "r²SCAN+U relaxation, 3 runs (8 atoms, 4×4×4 k-mesh, spin-polarised): from 23 s (6 steps) to 63 s (4 steps) on 4 vCPUs, summing to 2.0 min.", "r²SCAN+U relaxation, stopped by an error (8 atoms, 4×4×4 k-mesh, spin-polarised, 30 steps): 6.3 min on 4 vCPUs (Intel Xeon 6975P-C).", "r²SCAN+U single point with band energies (8 atoms, 320 k-points, bands at 142 k-points, spin-polarised): 11 s on 16 vCPUs (AMD EPYC).", "r²SCAN+U single point with band energies, 2 runs (8 atoms, spin-polarised): 22 s (48 k-points, bands at 15 k-points) and 50 s (320 k-points, bands at 33 k-points) on 4 vCPUs.", "r²SCAN+U+SOC single point with band energies (8 atoms, 48 k-points, bands at 15 k-points): 82 s on 4 vCPUs (AMD EPYC).", "r²SCAN+U+SOC single point with band energies (8 atoms, 48 k-points, with a search for the band edges over many further k-points): 76 s on 16 vCPUs (AMD EPYC).", "Together these used 99 vCPU-minutes."]}}